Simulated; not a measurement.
{"formula": "Sr3Fe3TaSi2O14", "space_group": "P321", "property": "dielectric response", "method": {"name": "r²SCAN+U (U = 2.5 eV on Fe) finite displacements for the vibrations and the Born charges, by forces and Berry phases, and HSE06 perturbation theory for the electronic permittivity, at 0 K, in its magnetic order and averaged over that order's domains", "program": "dft", "known_error": "In our tests of this method on magnetic insulators in which HSE06 gave a value, most of them with a U, the electronic permittivity was typically 5% from the measured one (12 crystals, whose mean errors reached 10%), and the static one typically 7% (15, many measured at room temperature, whose mean errors reached 21%)."}, "notes": ["The indices and the reflectance, at normal incidence, hold well below the gap and above the vibrations, and the polarisability is by Clausius and Mossotti's relation. A single permittivity is a mean over directions, and the single index and the reflectance follow from the mean electronic permittivity. The principal indices are listed lowest first, and the birefringence is their spread.", "Tensors have x along a and y in the plane of a and b, and a Born tensor is that of the atom at its site's listed position, with a row for each direction of the field. An element's sites are numbered in the structure's order.", "The listed frequencies are harmonic, at Γ and transverse, with each degenerate set given once. Stability away from Γ wasn't calculated.", "The static permittivity is for a cell that keeps its shape, so it leaves out any part from a piezoelectric strain.", "The values leave out spin–orbit coupling.", "The remaining notes are on the crystal's structure and ground state.", "In our tests on oxides, the gap in r²SCAN with a U missed measured ones by 0.5 eV on average, and was about as often too wide as too narrow.", "r²SCAN+U can choose the wrong magnetic order, or give one to a crystal that really has none."], "caution": "Some of these results are doubtful; see the notes after them.", "values": {"static_permittivity": 20.0, "electronic_permittivity": 3.49, "ionic_permittivity": 16.5, "refractive_index": 1.87, "principal_refractive_indices": [1.843, 1.843, 1.921], "birefringence": 0.078, "reflectance_below_the_gap": 0.092, "electronic_polarisability_Å3_per_formula_unit": 33.5, "static_permittivity_tensor": [[12.6, 0, 0], [0, 12.6, 0], [0, 0, 34.9]], "electronic_permittivity_tensor": [[3.4, 0, 0], [0, 3.4, 0], [0, 0, 3.69]], "born_charges_e": [{"site": "Sr", "mean": 2.59, "tensor": [[2.96, 0, 0], [0, 2.31, 0.02], [0, -0.15, 2.51]]}, {"site": "Fe", "mean": 3.13, "tensor": [[3.33, 0, 0], [0, 2.64, 0.33], [0, -0.56, 3.41]]}, {"site": "Ta", "mean": 6.25, "tensor": [[5.06, 0, 0], [0, 5.06, 0], [0, 0, 8.64]]}, {"site": "Si", "mean": 3.37, "tensor": [[3.68, 0.2, 0], [-0.2, 3.68, 0], [0, 0, 2.74]]}, {"site": "O1", "mean": -1.86, "tensor": [[-1.73, -0.01, 0], [0.01, -1.73, 0], [0, 0, -2.11]]}, {"site": "O2", "mean": -2.34, "tensor": [[-1.62, -0.06, 0.55], [0.05, -2.32, 0.82], [0.6, 1.06, -3.07]]}, {"site": "O3", "mean": -2.07, "tensor": [[-3.07, 0.36, 0.05], [0.51, -1.6, -0.17], [-0.01, -0.13, -1.54]]}], "infrared_active_frequencies_cm-1": [48, 73, 83, 94, 115, 124, 132, 139, 149, 179, 188, 233, 243, 250, 252, 275, 281, 298, 323, 425, 442, 471, 509, 511, 538, 546, 583, 588, 622, 652, 846, 874, 904, 980], "permittivity_that_each_adds": [7.73, 0.12, 1.38, 0.01, 0.36, 0.19, 0.03, 0.51, 0.65, 1.38, 0.21, 0.08, 0.26, 0.62, 0.04, 0.17, 0.13, 0.07, 0.1, 0.79, 0.0, 0.03, 0.16, 0.27, 0.0, 0.55, 0.01, 0.08, 0.24, 0.01, 0.21, 0.01, 0.09, 0.06], "other_optical_frequencies_cm-1": [124, 184, 191, 231, 345, 554, 592, 789, 879, 987], "highest_polar_longitudinal_frequency_cm-1": 1016}, "structure": {"cell": {"a": 8.33, "c": 5.141}, "sites": [["Sr", "3e", 0.43, 0, 0], ["Fe", "3f", 0.751, 0, 0.5], ["Ta", "1a", 0, 0, 0], ["Si", "2d", "1/3", "2/3", 0.4606], ["O", "2d", "1/3", "2/3", 0.7718], ["O", "6g", 0.0859, 0.2191, 0.77], ["O", "6g", 0.1671, 0.6922, 0.3288]], "relaxed_in": "r²SCAN+U (U = 2.5 eV on Fe)", "starting_structure": "a calculated one from the Materials Cloud three-dimensional crystals database, as copied in the data set Massive Atomic Diversity"}, "ground_state": {"method": "r²SCAN+U", "program": "dft", "energy_above_hull_meV_per_atom": 10, "magnetic_order": "ferrimagnetic", "kind_of_order_is_decided_in_this_method": false}, "notes_on_the_results": {"notes": ["Perturbation theory here doesn't take r²SCAN with spin, so the electronic permittivity is HSE06's, on the same structure. The field's k-mesh was a little too coarse. So HSE06's response is corrected by half of the change that PBEsol+U shows from that mesh to a converged one, since HSE06's electronic permittivity changed by about that share in our tests. Uncorrected, the mean electronic permittivity is 3.47.", "Of the 16.5 that the ions add to the mean permittivity, 7.73 comes from the vibration at 48 cm⁻¹ (kinetic energy 71% O and 24% Sr), 1.38 from that at 179 cm⁻¹ (65% O, 13% Sr and 10% Fe) and 1.38 from that at 83 cm⁻¹ (62% Sr, 18% O and 11% Ta). The polar vibrations' mean frequency, weighted by what each adds and taken over inverse squares, is 67 cm⁻¹.", "The lowest optical vibration's kinetic energy is 71% O and 24% Sr, and the highest one's 56% O and 44% Si.", "For comparison, the crystal was relaxed again and calculated wholly in PBEsol, with a U of 3.5 eV on Fe. Its volume there is 1.1% smaller. That gives a mean electronic permittivity of 4.14 and no firm static one, with the lowest vibration at 40 cm⁻¹. That relaxation, and any run in PBEsol with phonons or Berry phases, count in this record's times, but not in its values.", "The remaining notes are on the crystal's structure and ground state.", "The magnetic order is undecided, since most of the net moment is that of Fe spins, alone or in chains or layers, on which the other spins' couplings largely cancel, and no order was obtained that differs only in that these alternate.", "A non-collinear magnetic order, of which none was calculated, is likely to be lower.", "In its magnetic order, a distortion shifts atoms by up to 0.01 Å, which is averaged out in the structure that is given."]}, "run_times": {"this_property": ["r²SCAN+U finite-difference Γ-point phonons with their ground state (23 atoms, 32 k-points, spin-polarised): 26 min on 16 vCPUs (AMD EPYC).", "r²SCAN+U single point with Berry-phase polarisation, 70 runs (23 atoms, 45 k-points, spin-polarised): 66 s to 1.9 min each on 16 vCPUs (AMD EPYC), summing to 1.7 h.", "HSE06 single point (23 atoms, 9 k-points, spin-polarised): 34 s on 16 vCPUs (AMD EPYC).", "HSE06 DFPT permittivity and Born charges with their ground state (23 atoms, 9 k-points, spin-polarised): 9.7 min on 16 vCPUs (AMD EPYC).", "PBEsol+U single point (23 atoms, 32 k-points, spin-polarised): 28 s on 4 vCPUs (AMD EPYC).", "PBEsol+U single point, 2 runs (23 atoms, 120 k-points, spin-polarised): 21 to 24 s each on 16 vCPUs (AMD EPYC).", "PBEsol+U single point with band energies, 4 runs (23 atoms, 120 k-points, spin-polarised): from 28 s (bands at 33 k-points) to 65 s (bands at 90 k-points) on 16 vCPUs, summing to 2.9 min.", "PBEsol+U DFPT permittivity and Born charges with their ground state (23 atoms, 9 k-points, spin-polarised): 43 s on 16 vCPUs (AMD EPYC).", "PBEsol+U DFPT permittivity and Born charges with their ground state (23 atoms, 48 k-points, 360-point k-mesh for the field's response in a reduced basis, spin-polarised): 9.2 min on 32 vCPUs (AMD EPYC).", "PBEsol+U relaxation (23 atoms, 32 k-points, spin-polarised, 6 steps): 17 s on 16 vCPUs (AMD EPYC).", "PBEsol+U DFPT Γ-point phonons, permittivity and Born charges with their ground state (23 atoms, 48 k-points, 360-point k-mesh for the field's response in a reduced basis, spin-polarised): 23 min on 32 vCPUs (AMD EPYC).", "Together these used 55 vCPU-hours."]}}